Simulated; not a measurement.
{"film": "amorphous In–Ga–Zn oxide (In:Ga:Zn = 3:1:2)", "defect": "one added H", "series": "Added H atoms in amorphous In–Ga–Zn oxide (In:Ga:Zn = 3:1:2), from site to site", "method": "Plane-wave PAW DFT in our DFT code, at the one k-point (¼, ¼, ¼) and at the film's own fixed lattice. r²SCAN found the structures, with the middle of a smooth cutoff at 330 eV in the searches and then at 540 eV. HSE06, DD-PBE0 and HISS are single points at those structures, at 510 eV. DD-PBE0 has 1/ε∞ = 0.26 of exact exchange, by the film's calculated ε∞, and HISS is a double range-separated hybrid. An even number of electrons was relaxed without spin, and then tested for a lower magnetic state in r²SCAN, but in the hybrids only at saddles with a narrow gap. \"HSE06, relaxed\" is no single point, but has each structure converged again in HSE06. At each charge DFT relaxed starting structures about the site, and for a full shell that stayed there a learned potential proposed more. The lowest form at the site was taken, which needn't be the lowest in the cell. Where hops were searched, it then settled, step by step, into any lower minimum that it reaches with its electrons kept, either over less than 0.2 eV or, if that minimum is no hop away, by a way no higher than its lowest hop. Values are for the settled form unless they say otherwise. H was searched throughout one sphere, of radius 3.5 Å about an O, so its forms lie at different places. At +1 it's a hydroxyl. At −1 it was searched as H⁻ on metal, and separately as a hydroxyl beside two electrons that metals trap within 4.2 Å of the H, and a level takes the lower of those in each method unless it says otherwise. That second search mostly began by drawing two metals together as the O between them made way. It had no learned potential, hops or settling, so how fast its form arises is unknown, and charge 0 wasn't started from it. A hop moves an O or H by over 1.5 Å to another site, or changes what an H is bonded to. It keeps any trapped electrons at every minimum and saddle on its way, and in r²SCAN has a barrier back of at least 0.15 eV. Its barrier is r²SCAN's highest saddle over the start, with no zero-point energy or correction for images. Where it has several, those within 0.1 eV of that one were tested too, and some lower ones, as where its prefactor is large. Its rate adds the waiting time over any of them that lengthens the wait by a quarter or more in some method. An untested one may still be the slowest. A rate is along that one way, and counts no time in any minimum but the start. A hop's end may fall further. A single hop may be undone, so these aren't the activation energies of diffusion. Climbing-image nudged elastic bands (NEBs) ran towards the likeliest neighbouring minima. A saddle was sought at each hump, and any that converged was relaxed down both sides, until saddles, or NEBs with no hump, joined the two ends, or a few rounds had run. The lowest hops found are given, with each sort of end in turn. Rates are from harmonic transition-state theory with quantum modes and no thermal expansion, times Skodje and Truhlar's tunnelling factor for a parabolic barrier. A prefactor is one saddle's rate divided by exp(−barrier/kT), so it includes the zero-point energy, which the barrier leaves out. Every method's rate has r²SCAN's prefactor, in which any other mode within 15 cm⁻¹ of zero counts as 15. The modes are the whole cell's, at the lower cutoff. Structures and charges are r²SCAN's. In, Ga and Zn count as bonded to O within 2.65, 2.35 and 2.5 Å, and to H within 2.45, 2.2 and 2.25. A bond to O is broken or made if it passes that by 0.15 Å on both sides. Coordinates are in Å from the O, the vacant site, the H or the middle of two H.", "film's_making": "The film is modelled by 7 cubic, periodic and stoichiometric cells of 168 atoms, with no surface and no hydrogen of their own. A learned potential cooled each from a melt, at 10 K/ps from 1,900 to 700 K, at no pressure. 1 more of this film's cells was dropped for beginning to crystallise. r²SCAN relaxed the cells to zero pressure, though a cube keeps a shear stress of about 1 GPa, and aged them: it put a vacancy (neutral, and +2) or a proton at each O, or a hydride beside each metal atom, relaxed, undid that and relaxed again, and kept any form that was over 0.04 eV lower with no O–O or metal–metal bond. A wider search can still find lower ones. A sputtered or ALD film isn't made so, and its structure may differ.", "known_errors": "At 34 sites r²SCAN's search was repeated with twice the effort and another seed. Of their 50 lowest barriers, 37 stayed within 0.05 eV. The rest moved by a median of 24%, and three several-fold, mostly as the defect began in another form. At the full cutoff and with opposite finite differences, 12 hops' r²SCAN prefactors moved by 0.08 of a decade (root mean square; 20%), but the harmonic approximation itself wasn't tested. Converged again in cells eight times as large, in r²SCAN at the lower cutoff, 61 barriers moved by 0.10 eV (root mean square; 12% of their mean), and most where the defect rearranges the film widely. Nine more had saddles whose filled level lay over r²SCAN's conduction edge or within 0.3 eV of it, and at least four of those ionised. Even with their electrons kept at the defect, the nine fell by 25% on average (17% in HSE06 at those structures), and two by over 75%. At the same structures, 31 r²SCAN barriers differed in VASP by 0.05 eV (root mean square; 6%). Against the RPA at the same structures, 36 barriers of defects with H were on average 12% lower in r²SCAN, and 7 to 8% in HSE06 and DD-PBE0, while HISS's scattered by 12%. For 24 of bare vacancies, the root mean square difference was 5% in HSE06 and DD-PBE0, 10% in r²SCAN and 14% in HISS. ", "lab_check": "We found no measurement of single hops in a film, or of H⁻'s, so only H⁺'s long-range diffusion was tested. For H⁺ in crystalline In₂O₃, HSE06's diffusivity at 450 °C was 6 times the measured one, within our bar of 30 times, but its activation energy was 44% (0.21 eV) too high, which misses our bar of 25%. In amorphous InGaZnO₄, HSE06's diffusivity (a geometric mean of eight cells) was off from four measured ones by a factor of 12 (from the logarithms' root mean square), within the bar of 30, being about 12 times too low at 100 °C and 19 times too high at 400. Its activation energy was 54% (0.44 eV) over the slope through those four, which misses the bar of 25%, and the other methods' were 46 to 68% over. The search was widened after the first comparison, in which HSE06 had a factor of 14 and 61%. The four are from one study, by way of a later paper's figure, of films rich in H whose ratio we took to be 1:1:1, and don't lie on one line: deuterium's slope up to 200 °C is 0.89 eV, and H's from 300 °C is 1.29. In crystalline ZnO, where we set no bar as measured slopes disagree, HSE06's diffusivity at 300 °C was about 85 times two measured ones, which traps may lower. Models of films' anneals and transistors' drift that were built on like calculations have missed their tests against measurements.", "cell": {"atoms": "In36 Ga12 Zn24 O96", "side_Å": 12.97, "film's_density_g/cm³": 6.19}, "site": "cell 1, site 120, an O that was chosen at random, apart from its cell's others", "charges": [{"charge": "+1", "start": {"hydrogen_is": "a hydroxyl", "hydrogen": [{"nearest_O_Å": 0.967, "next_O_Å": 2.26, "between_those_O_Å": 3.0, "nearest_O's_metals": "Zn at 2.01 Å (6 O), In at 2.18 Å (5 O), In at 2.36 Å (6 O)", "Bader_charge_e": 0.57}]}, "search": "18 relaxations at neighbouring places, 43 NEBs and 48 saddles", "hops": [{"hop": "the proton moves to another O", "saddles_on_the_way": 1, "H_moves_Å": [2.72], "film's_change": {"furthest_move": "O by 1.19 Å", "move_over_0.5_Å": "3 O and 1 Zn", "bonds_broken": "1 In–O, 1 Ga–O and 3 Zn–O", "bonds_made": "2 In–O and 3 Zn–O"}, "saddle": {"its_unstable_mode_moves_most": "H", "hydrogen": [{"nearest_O_Å": 1.201, "next_O_Å": 1.28, "between_those_O_Å": 2.47, "nearest_O's_metals": "In at 2.12 Å (6 O), Ga at 2.20 Å (5 O), In at 2.22 Å (6 O)", "Bader_charge_e": 0.59}], "atoms_within_3.5_Å_of_the_moving_H_xyz": "H 0.00 0.00 0.00; O 0.07 0.64 1.01; O -0.23 -0.43 -1.19; In -0.91 1.87 -0.41; Zn -1.03 -2.04 -0.32; O 0.20 -1.90 1.31; Ga 1.75 -0.67 1.52; O 2.68 0.07 0.07; O 0.82 2.14 -1.61; In 1.19 0.25 -2.67; O -2.74 0.88 -0.79; Zn -2.18 -0.20 -2.27; Zn 2.49 2.02 -0.48; O -2.59 -1.79 0.82; In -1.52 -1.39 2.53; In -0.72 1.77 2.75", "imaginary_wavenumber_cm⁻¹": 1094}, "end": {"hydrogen_is": "a hydroxyl", "hydrogen": [{"nearest_O_Å": 0.979, "next_O_Å": 1.64, "between_those_O_Å": 2.59, "nearest_O's_metals": "In at 2.08 Å (6 O), In at 2.10 Å (6 O)", "Bader_charge_e": 0.6}]}, "end_over_the_start_eV": {"r²SCAN": 0.44, "HSE06": 0.4, "DD-PBE0": 0.4, "HISS": 0.37, "HSE06, relaxed": 0.42}, "barrier_eV": {"r²SCAN": 1.03, "HSE06": 1.01, "DD-PBE0": 1.02, "HISS": 1.06, "HSE06, relaxed": 1.04}, "barrier's_range_across_methods": {"eV": 0.05, "percent_of_their_mean": 5}, "zero-point_change_eV": -0.09, "rates": {"100 °C": {"prefactor_THz": 16.0, "log10_of_the_rate_per_second": {"r²SCAN": -0.8, "HSE06": -0.5, "DD-PBE0": -0.6, "HISS": -1.2, "HSE06, relaxed": -0.8}, "range_in_decades": 0.7, "H's_rate_over_D's": 5.8}, "250 °C": {"prefactor_THz": 3.9, "log10_of_the_rate_per_second": {"r²SCAN": 2.6, "HSE06": 2.8, "DD-PBE0": 2.8, "HISS": 2.4, "HSE06, relaxed": 2.6}, "range_in_decades": 0.5, "H's_rate_over_D's": 3.3}, "400 °C": {"prefactor_THz": 2.0, "log10_of_the_rate_per_second": {"r²SCAN": 4.6, "HSE06": 4.7, "DD-PBE0": 4.7, "HISS": 4.3, "HSE06, relaxed": 4.5}, "range_in_decades": 0.4, "H's_rate_over_D's": 2.6}}}, {"hop": "the proton moves to another O", "saddles_on_the_way": 4, "H_moves_Å": [3.18], "film's_change": {"furthest_move": "O by 1.26 Å", "move_over_0.5_Å": "12 O, 2 Zn, 2 In and 1 Ga", "bonds_broken": "5 In–O, 1 Ga–O and 5 Zn–O", "bonds_made": "2 In–O and 5 Zn–O"}, "saddle": {"its_unstable_mode_moves_most": "H", "hydrogen": [{"nearest_O_Å": 1.212, "next_O_Å": 1.24, "between_those_O_Å": 2.39, "nearest_O's_metals": "Zn at 1.94 Å (4 O), In at 2.19 Å (5 O), In at 2.23 Å (5 O)", "Bader_charge_e": 0.58}], "atoms_within_3.5_Å_of_the_moving_H_xyz": "H 0.00 0.00 0.00; O 0.38 0.13 -1.14; O -0.18 0.35 1.17; In 1.42 1.53 0.25; Zn -2.20 0.66 0.63; O -2.10 -1.14 0.02; In -0.46 -2.38 0.03; Zn -1.14 1.02 -1.96; O 1.47 -2.25 -0.59; Zn -0.69 -0.90 2.62; In 1.58 -1.19 -2.42; O 3.12 0.38 0.39; O -2.24 2.12 -0.88", "imaginary_wavenumber_cm⁻¹": 1047}, "end": {"hydrogen_is": "a hydroxyl", "hydrogen": [{"nearest_O_Å": 0.976, "next_O_Å": 1.99, "between_those_O_Å": 2.93, "nearest_O's_metals": "Zn at 2.02 Å (4 O), In at 2.23 Å (5 O), In at 2.24 Å (5 O)", "Bader_charge_e": 0.58}]}, "end_over_the_start_eV": {"r²SCAN": 0.62, "HSE06": 0.48, "DD-PBE0": 0.46, "HISS": 0.31, "HSE06, relaxed": 0.51}, "barrier_eV": {"r²SCAN": 1.13, "HSE06": 0.98, "DD-PBE0": 0.98, "HISS": 0.88, "HSE06, relaxed": 1.02}, "barrier's_range_across_methods": {"eV": 0.25, "percent_of_their_mean": 25}, "zero-point_change_eV": -0.03, "rates": {"100 °C": {"prefactor_THz": 0.81, "log10_of_the_rate_per_second": {"r²SCAN": -3.4, "HSE06": -1.4, "DD-PBE0": -1.3, "HISS": 0.0, "HSE06, relaxed": -1.8}, "range_in_decades": 3.4, "H's_rate_over_D's": 5.3}, "250 °C": {"prefactor_THz": 0.28, "log10_of_the_rate_per_second": {"r²SCAN": 0.6, "HSE06": 2.0, "DD-PBE0": 2.0, "HISS": 2.9, "HSE06, relaxed": 1.7}, "range_in_decades": 2.4, "H's_rate_over_D's": 3.2}, "400 °C": {"prefactor_THz": 0.16, "log10_of_the_rate_per_second": {"r²SCAN": 2.7, "HSE06": 3.9, "DD-PBE0": 3.9, "HISS": 4.6, "HSE06, relaxed": 3.6}, "range_in_decades": 1.9, "H's_rate_over_D's": 2.5}}}, {"hop": "the proton moves to another O", "saddles_on_the_way": 4, "H_moves_Å": [4.75], "film's_change": {"furthest_move": "O by 1.26 Å", "move_over_0.5_Å": "11 O, 3 Zn, 2 In and 1 Ga", "bonds_broken": "4 In–O, 1 Ga–O and 5 Zn–O", "bonds_made": "2 In–O and 6 Zn–O"}, "saddle": {"its_unstable_mode_moves_most": "H", "hydrogen": [{"nearest_O_Å": 0.979, "next_O_Å": 1.99, "between_those_O_Å": 2.81, "nearest_O's_metals": "Zn at 2.02 Å (4 O), Zn at 2.12 Å (4 O), In at 2.22 Å (5 O)", "Bader_charge_e": 0.59}], "atoms_within_3.5_Å_of_the_moving_H_xyz": "H 0.00 0.00 0.00; O -0.59 -0.68 0.39; O 1.72 0.15 -0.99; Zn 0.40 1.36 -1.75; O 1.24 0.92 1.67; In 1.25 -1.92 0.22; Zn -1.85 0.67 1.19; O -0.70 2.61 -0.89; Zn 0.72 -0.51 2.82; Zn -2.13 -2.13 0.38; O -0.19 -0.08 -3.03; In 2.71 1.57 0.37; O -1.32 2.09 2.34; O 0.94 -2.47 2.21; O -2.41 -1.94 -1.54; Zn -2.49 2.08 -1.22", "imaginary_wavenumber_cm⁻¹": 309}, "end": {"hydrogen_is": "a hydroxyl", "hydrogen": [{"nearest_O_Å": 0.968, "next_O_Å": 2.12, "between_those_O_Å": 2.69, "nearest_O's_metals": "Zn at 2.00 Å (4 O), Zn at 2.07 Å (4 O), In at 2.18 Å (5 O)", "Bader_charge_e": 0.58}]}, "end_over_the_start_eV": {"r²SCAN": 0.95, "HSE06": 0.86, "DD-PBE0": 0.86, "HISS": 0.78, "HSE06, relaxed": 0.9}, "barrier_eV": {"r²SCAN": 1.18, "HSE06": 1.08, "DD-PBE0": 1.07, "HISS": 0.96, "HSE06, relaxed": 1.12}, "barrier's_range_across_methods": {"eV": 0.22, "percent_of_their_mean": 20}, "zero-point_change_eV": 0.01, "rates": {"100 °C": {"prefactor_THz": 0.42, "log10_of_the_rate_per_second": {"r²SCAN": -4.3, "HSE06": -3.0, "DD-PBE0": -2.9, "HISS": -1.3, "HSE06, relaxed": -3.5}, "range_in_decades": 3.0, "H's_rate_over_D's": 1.6}, "250 °C": {"prefactor_THz": 0.43, "log10_of_the_rate_per_second": {"r²SCAN": 0.3, "HSE06": 1.2, "DD-PBE0": 1.3, "HISS": 2.4, "HSE06, relaxed": 0.9}, "range_in_decades": 2.1, "H's_rate_over_D's": 1.5}, "400 °C": {"prefactor_THz": 0.43, "log10_of_the_rate_per_second": {"r²SCAN": 2.8, "HSE06": 3.5, "DD-PBE0": 3.6, "HISS": 4.4, "HSE06, relaxed": 3.3}, "range_in_decades": 1.6, "H's_rate_over_D's": 1.4}}}]}, {"charge": "−1", "start": {"hydrogen_is": "H on metal", "hydrogen": [{"nearest_O_Å": 2.404, "its_metals": "Zn at 1.82 Å (4 O), In at 1.90 Å (5 O)", "Bader_charge_e": -0.43}]}, "search": "22 relaxations at neighbouring places, 15 NEBs and 17 saddles", "ionising": "It can give electrons to the conduction band, as it becomes a hydroxyl. In r²SCAN the lowest such way found has its top 0.86 eV over the start. That is only an upper bound, and has no rate, since the band lies well over its true edge at this k-point.", "hops": [{"hop": "H moves among the metals", "saddles_on_the_way": 1, "H_moves_Å": [2.39], "film's_change": {"furthest_move": "O by 0.76 Å", "move_over_0.5_Å": "2 O", "bonds_made": "1 In–O and 1 Ga–O"}, "saddle": {"its_unstable_mode_moves_most": "H", "hydrogen": [{"nearest_O_Å": 2.378, "its_metals": "Ga at 1.95 Å (4 O), In at 2.02 Å (5 O)", "Bader_charge_e": -0.47}], "atoms_within_3.5_Å_of_the_moving_H_xyz": "H 0.00 0.00 0.00; Ga 0.85 -1.37 -1.09; In -1.89 0.02 -0.70; O -0.62 -0.73 -2.18; O -0.09 -2.66 -0.12; O -2.31 -0.68 1.36; O 2.40 -1.52 -0.02; O 1.42 2.53 -0.32; O -1.19 1.98 -1.92; O 1.88 0.69 2.31; In -1.20 -2.57 1.71; Zn -2.42 1.26 1.89; Ga 2.09 2.26 1.40; O 0.43 -1.82 2.93; Zn 0.27 0.08 3.47; In 2.46 -1.40 2.05", "imaginary_wavenumber_cm⁻¹": 142}, "end": {"hydrogen_is": "H on metal", "hydrogen": [{"nearest_O_Å": 2.519, "its_metals": "Ga at 1.56 Å (4 O)", "Bader_charge_e": -0.4}]}, "end_over_the_start_eV": {"r²SCAN": 0.11, "HSE06": 0.26, "DD-PBE0": 0.27, "HISS": 0.4, "HSE06, relaxed": 0.26}, "barrier_eV": {"r²SCAN": 0.41, "HSE06": 0.5, "DD-PBE0": 0.51, "HISS": 0.67, "HSE06, relaxed": 0.5}, "barrier's_range_across_methods": {"eV": 0.26, "percent_of_their_mean": 51}, "zero-point_change_eV": -0.07, "rates": {"100 °C": {"prefactor_THz": 25.0, "log10_of_the_rate_per_second": {"r²SCAN": 7.9, "HSE06": 6.7, "DD-PBE0": 6.5, "HISS": 4.4, "HSE06, relaxed": 6.6}, "range_in_decades": 3.6, "H's_rate_over_D's": 1.3}, "250 °C": {"prefactor_THz": 17.0, "log10_of_the_rate_per_second": {"r²SCAN": 9.3, "HSE06": 8.4, "DD-PBE0": 8.3, "HISS": 6.8, "HSE06, relaxed": 8.4}, "range_in_decades": 2.5, "H's_rate_over_D's": 1.2}, "400 °C": {"prefactor_THz": 14.0, "log10_of_the_rate_per_second": {"r²SCAN": 10.1, "HSE06": 9.4, "DD-PBE0": 9.3, "HISS": 8.1, "HSE06, relaxed": 9.4}, "range_in_decades": 2.0, "H's_rate_over_D's": 1.1}}}, {"hop": "H moves among the metals", "saddles_on_the_way": 3, "H_moves_Å": [2.09], "film's_change": {"furthest_move": "O by 1.34 Å", "move_over_0.5_Å": "2 O", "bonds_broken": "1 In–O", "bonds_made": "2 Zn–O"}, "saddle": {"its_unstable_mode_moves_most": "H", "hydrogen": [{"nearest_O_Å": 2.273, "its_metals": "Zn at 1.73 Å (4 O), In at 2.01 Å (6 O)", "Bader_charge_e": -0.42}], "atoms_within_3.5_Å_of_the_moving_H_xyz": "H 0.00 0.00 0.00; Zn 0.73 0.52 1.49; In -0.61 -1.92 -0.01; O -2.17 0.05 -0.67; O 1.09 -1.58 1.38; Zn -1.95 1.78 0.21; O -0.73 1.92 1.77; O 2.48 1.13 0.55; O 0.44 -2.22 -1.86; O 0.35 0.36 -3.08; In -1.62 0.69 -2.60; In 3.01 -1.00 0.39; Ga 1.48 -1.03 -2.83", "imaginary_wavenumber_cm⁻¹": 82}, "end": {"hydrogen_is": "H on metal", "hydrogen": [{"nearest_O_Å": 2.329, "its_metals": "In at 1.79 Å (5 O)", "Bader_charge_e": -0.41}]}, "end_over_the_start_eV": {"r²SCAN": 0.29, "HSE06": 0.32, "DD-PBE0": 0.33, "HISS": 0.44, "HSE06, relaxed": 0.31}, "barrier_eV": {"r²SCAN": 0.59, "HSE06": 0.68, "DD-PBE0": 0.69, "HISS": 0.81, "HSE06, relaxed": 0.68}, "barrier's_range_across_methods": {"eV": 0.23, "percent_of_their_mean": 33}, "zero-point_change_eV": -0.06, "rates": {"100 °C": {"prefactor_THz": 29.0, "log10_of_the_rate_per_second": {"HSE06": 4.3, "DD-PBE0": 4.1, "HISS": 2.5, "HSE06, relaxed": 4.3}, "range_in_decades": 1.8, "H's_rate_over_D's": 1.1}, "250 °C": {"prefactor_THz": 23.0, "log10_of_the_rate_per_second": {"HSE06": 6.8, "DD-PBE0": 6.7, "HISS": 5.5, "HSE06, relaxed": 6.8}, "range_in_decades": 1.3, "H's_rate_over_D's": 1.1}, "400 °C": {"prefactor_THz": 21.0, "log10_of_the_rate_per_second": {"HSE06": 8.2, "DD-PBE0": 8.1, "HISS": 7.2, "HSE06, relaxed": 8.2}, "range_in_decades": 1.0, "H's_rate_over_D's": 1.1}}, "notes": ["At the saddle, in r²SCAN, the highest filled level lies over the conduction edge or within 0.3 eV of it, so in a larger cell the band may take its electrons."]}]}], "note_on_the_runs": "A run of rough relaxations has up to four, with the time of all and the steps of the longest.", "run_times": ["rough r²SCAN relaxations of a search, in our DFT code, 12 runs (169 atoms): 102 to 752 s each on 8 vCPUs (AMD EPYC).", "rough r²SCAN bands, with their saddles and descents, in our DFT code, 58 runs (169 atoms): 138 to 2,161 s each on 8 vCPUs (AMD EPYC, Intel Xeon).", "r²SCAN saddle search and single point, in our DFT code, 6 runs (169 atoms): 276 to 648 s each on 8 vCPUs (AMD EPYC, Intel Xeon).", "single points in HSE06, DD-PBE0, HISS, with the search for lower states, in our DFT code, 10 runs (169 atoms): 38 to 134 s each on one H200.", "HSE06 saddle search and single point, in our DFT code, 5 runs (169 atoms): 30 to 34 s each on one H200.", "r²SCAN relaxation and single point, in our DFT code, 5 runs (169 atoms): 193 to 376 s each on 8 vCPUs (AMD EPYC).", "HSE06 relaxation and single point, in our DFT code, 5 runs (169 atoms): 22 to 29 s each on one H200.", "the whole cell's rough r²SCAN force constants, by finite differences, in our DFT code, 7 runs (169 atoms): 184 to 213 s each on one H200.", "the whole cell's rough r²SCAN force constants, by finite differences, in our DFT code (169 atoms): 198 s on one H100.", "single points in r²SCAN, HSE06, DD-PBE0, HISS, with the search for lower states, in our DFT code, 3 runs (169 atoms): 43 to 47 s each on one H100."]}